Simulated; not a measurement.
{"formula": "U3B2C4", "space_group": "Immm", "property": "electric field gradients and quadrupole couplings", "method": {"name": "r²SCAN", "program": "dft", "known_error": "In our tests on 74 crystals, none a known magnet or with a U, 83 quadrupole couplings lay typically 10% from the measured ones, but small ones can be far off, and in four salts with nearly degenerate d orbitals Fe's Mössbauer splittings were mostly 1.6 to 3 times too large."}, "notes": ["The gradients are for atoms at rest. Vzz is the tensor's principal value of largest size. A coupling is the size of eQVzz/h, for the isotope's tabulated quadrupole moment Q (Stone, IAEA, INDC(NDS)-0833, 2021). A site's number counts its element's sites in the structure's order.", "Spin–orbit coupling is left out, which can move the gradients at and beside U. In our tests it moved some heavy elements' by next to nothing, and Bi's in Bi₂Se₃ by over half.", "The gradients are those of the magnetic state, whose order, uneven filling of the orbitals or slight distortion can give a site a gradient or an asymmetry that the structure's symmetry forbids. Where it makes a site's atoms differ, the largest is given. An NQR line leaves out the hyperfine field of that order, which would split it.", "The remaining notes are on the crystal's structure and ground state.", "A partly filled 5f shell has several states in r²SCAN, and a calculation can end in one that is up to 0.1 eV per atom above the lowest, with another gap and another ranking of the magnetic orders. In our tests, r²SCAN's volumes for metals with moments on uranium ran from 4% too small to 7% too large. In our tests against measurement, r²SCAN bound uranium's carbides too weakly, by 0.05 to 0.3 eV per atom, and most where they have least carbon.", "DFT can miss strong correlation in the 5f bands of uranium, so the real states at the Fermi level may be quite different.", "r²SCAN can give a metal moments that are too large, or that the real one lacks, and can choose the wrong order."], "caution": "Some of these results are doubtful; see the notes after them.", "values": {"sites": {"U1": {"Vzz_1e21_V_per_m2": null}, "U2": {"Vzz_1e21_V_per_m2": null}, "B": {"Vzz_1e21_V_per_m2": 1.05, "asymmetry": 0.16, "Vzz_axis": "along a", "isotope": "11B", "quadrupole_coupling_size_MHz": 1.03, "highest_NQR_line_MHz": 0.517}, "C": {"Vzz_1e21_V_per_m2": -0.95, "asymmetry": 0.1}}}, "structure": {"cell": {"a": 3.413, "b": 6.153, "c": 10.47}, "sites": [["U", "2a", 0, 0, 0], ["U", "4j", 0.5, 0, 0.3076], ["B", "4h", 0, 0.1434, 0.5], ["C", "8l", 0, 0.2671, 0.3694]], "relaxed_in": "r²SCAN", "starting_structure": "a guess, made by putting other elements into another crystal's structure, and relaxing or resizing it with learned potentials"}, "ground_state": {"method": "r²SCAN", "program": "dft", "energy_above_hull_meV_per_atom": 0, "magnetic_order": "ferromagnetic", "kind_of_order_is_decided_in_this_method": false}, "notes_on_the_results": {"notes": ["In 10²¹ V/m², Vzz comes out as +1.78 (asymmetry 0.80) at U1 and +29.6 (asymmetry 0.97) at U2. That isn't given as a value, since the f shell may be partly filled, and this calculation can't be relied on for which of its orbitals are filled.", "By Löwdin's projections, B's p orbital along the axis of Vzz holds 0.77 electrons, and the two across it 0.82 each on average. These counts move charge from anions to cations, so they compare only between sites with like neighbours, and to about 0.03 electron. In our tests an imbalance of under 0.2 electron followed the gradient poorly.", "At C, a coarser mesh of k-points may change the gradient by up to a quarter, or by 0.04 × 10²¹ V/m² where it is small.", "Where the asymmetry is near 1, Vzz's sign and axis say little.", "The remaining notes are on the crystal's structure and ground state.", "The ground state's moments on uranium are the spins alone, without the orbital moments that spin–orbit coupling brings. The real moments on uranium, and their order, may be quite different, and in many such metals they vanish.", "The magnetic order is undecided, since the lowest states are too close to rank with confidence."]}, "run_times": {"this_property": ["r²SCAN single point with electric field gradients, 2 runs (9 atoms, spin-polarised): 84 s (1,728 k-points) and 2.5 min (3,645 k-points) on 16 vCPUs (Intel Xeon).", "r²SCAN single point (9 atoms, 960 k-points, spin-polarised): 37 s on 16 vCPUs (Intel Xeon).", "Together these used 73 vCPU-minutes."]}}